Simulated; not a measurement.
{"formula": "NbAsPCl13", "space_group": "Cmc2_1", "property": "spin–orbit splittings at the band edges", "method": {"name": "r²SCAN with spin–orbit coupling", "program": "dft", "known_error": "In our tests on 11 semiconductors with no atom heavier than tellurium, r²SCAN's split-off energies were typically 5% under the measured ones (in Carrier and Wei, arXiv:cond-mat/0403409), while its gaps are usually too narrow, and its spin splittings have had only one test against measurement (Sakano et al., arXiv:1205.3005)."}, "notes": ["The bands, and so the gap, were made self-consistent with spin–orbit coupling, with no atom moved.", "Coordinates of k are in the reciprocal axes of the conventional cell.", "The remaining notes are on the crystal's structure and ground state.", "In a crystal of molecules, the gap in r²SCAN+rVV10 was typically 35 to 45% narrower than by G₀W₀ in our tests."], "values": {"r²SCAN_gap_without_the_coupling_eV": 2.64, "r²SCAN_gap_with_the_coupling_eV": 2.61, "valence_top_at": "near k = (0.21, 0.96, 0)", "conduction_bottom_at": "zone-boundary point k = (0, 1, 0)", "valence_spin_splitting_meV": 2, "conduction_spin_splitting_meV": 0, "conduction_spin_splitting_coefficient_α_eV_Å": "under 0.05"}, "structure": {"cell": {"a": 9.906, "b": 15.733, "c": 11.374}, "sites": [["Nb", "4a", 0, 0.2117, 0], ["As", "4a", 0, 0.4559, 0.1475], ["P", "4a", 0, 0.1336, 0.4655], ["Cl", "4a", 0, 0.0915, 0.1251], ["Cl", "4a", 0, 0.1323, 0.6366], ["Cl", "4a", 0, 0.251, 0.4118], ["Cl", "4a", 0, 0.3334, 0.88], ["Cl", "4a", 0, 0.4443, 0.3411], ["Cl", "8b", 0.1606, 0.0761, 0.4067], ["Cl", "8b", 0.1679, 0.454, 0.6328], ["Cl", "8b", 0.1693, 0.1492, 0.8842], ["Cl", "8b", 0.1695, 0.2749, 0.1213]], "relaxed_in": "r²SCAN+rVV10", "starting_structure": "a measured one from the Crystallography Open Database"}, "ground_state": {"method": "r²SCAN+rVV10", "program": "dft", "energy_above_hull_meV_per_atom": 6, "magnetic_order": "none"}, "notes_on_the_results": {"notes": ["Without the coupling, neither edge is a threefold level that lies clear of the other bands, so no split-off energy is given.", "Spins at the valence edge: the band's two branches lie 1.7 meV apart. The edge lies 0.133 Å⁻¹ from the zone-boundary point k = (0, 1, 0), where time reversal makes them meet, and 6.7 meV higher than the band there. That is more than the splitting, so the edge has been moved by something else, and no linear coefficient describes it.", "Spins at the conduction edge: the band's two branches lie within 1 meV of each other. Near the zone-boundary point k = (0, 1, 0) they have no splitting that is linear in k, or one with a coefficient under 0.05 eV Å. The fit gives about 0.018, which is too small to be resolved here.", "The remaining notes are on the crystal's structure and ground state.", "Its volume ends 8% smaller than in the measured structure from which it began. The calculation leaves out thermal and zero-point expansion."]}, "run_times": {"this_property": ["r²SCAN single point (32 atoms, 16 k-points): 33 s on 4 vCPUs (Intel Xeon).", "r²SCAN single point (32 atoms, 48 k-points): 23 s on 16 vCPUs (Intel Xeon).", "r²SCAN single point with band energies, 2 runs (32 atoms, 16 k-points): 38 s (bands at 20 k-points) and 45 s (bands at 36 k-points) on 16 vCPUs (Intel Xeon).", "r²SCAN+SOC single point with band energies (32 atoms, 16 k-points, with a search for the band edges over many further k-points): 4.0 min on 16 vCPUs (Intel Xeon).", "Together these used 95 vCPU-minutes."]}}